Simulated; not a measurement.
{"formula": "TaMnRhPt", "space_group": "Pmmm", "property": "magnetic ground state among collinear orders", "method": {"name": "r²SCAN", "program": "dft", "known_error": "On metals of V to Ni other than oxides and halides in our tests, it told rightly whether a magnet has a net moment or is an antiferromagnet in 82 of 96, made strong magnets' net moments 14% too large on average, and gave moments to 13 of 22 that have no magnetic order. Its competing phases and elements may have used any of our builds. Put on one zero, their energies agreed within 0.13 meV per atom in nine of ten, but about one magnetic run in fifty ended in another state."}, "notes": ["The moments are spins alone, and a site's is that within a sphere whose radius is about 0.4 of its atom's shortest bond.", "The values with spin–orbit coupling rest on a further run, with no atom moved and the spins started along c. All the others leave it out.", "Moments that are too large can reverse the polarisation's sign, as they do in iron.", "In our tests r²SCAN made most magnetic metals' net moments too large, a few by over half. A weak moment can be several times too large, and even a large one may not be real."], "caution": "Some of these results are doubtful; see the notes after them.", "structure": {"cell": {"a": 3.873, "b": 3.805, "c": 4.024}, "sites": [["Ta", "1a", 0, 0, 0], ["Mn", "1d", 0.5, 0, 0.5], ["Rh", "1f", 0.5, 0.5, 0], ["Pt", "1g", 0, 0.5, 0.5]], "relaxed_in": "r²SCAN", "starting_structure": "a calculated one from the Alexandria database"}, "values": {"magnetic_order": "ferromagnetic", "kind_of_order_is_decided_in_this_method": true, "net_moment_μB_per_formula_unit": 2.89, "magnetisation_T": 0.57, "site_moments_μB": {"Ta": -0.47, "Mn": 3.38, "Rh": 0.16, "Pt": 0.07}, "spin_polarisation_at_fermi_level_percent": -88, "with_spin_orbit": {"sizes_of_spin_moments_μB": {"Ta": 0.45, "Mn": 3.38, "Rh": 0.16}, "net_spin_moment_μB_per_formula_unit": 2.91}, "without_it_on_the_same_k_points": {"sizes_of_spin_moments_μB": {"Ta": 0.47, "Mn": 3.38, "Rh": 0.16}, "net_spin_moment_μB_per_formula_unit": 2.89}, "list_of_orders": [{"order": "parallel spins", "energy_meV_per_magnetic_atom": 0}, {"order": "spins opposed in half of the Mn–Mn pairs at 3.81 Å, none at 3.87 Å and none at 4.03 Å", "energy_meV_per_magnetic_atom": 82}, {"order": "spins opposed in none of the Mn–Mn pairs at 3.81 Å, all at 3.87 Å and all at 4.03 Å", "energy_meV_per_magnetic_atom": 143}, {"order": "spins opposed in all of the Mn–Mn pairs at 3.81 Å, none at 3.87 Å and none at 4.03 Å", "energy_meV_per_magnetic_atom": 201}]}, "ground_state": {"method": "r²SCAN", "program": "dft", "energy_above_hull_meV_per_atom": 41}, "notes_on_the_results": {"notes": ["By their coarse meshes of k-points, the list's energies can be several meV off.", "The polarisation is averaged over about 0.1 eV, and is negative since it favours the minority spin.", "The opposed moments on Ta are too small to count in the order's name, and over 0.5 μB they would make it ferrimagnetic.", "This is the lowest state found from ten collinear starts. The list's distances and energies, per Mn, are from rougher runs with fewer k-points, on the structure relaxed from parallel spins. With the two compared states relaxed and with the full k-points, the best other state of short period (spins opposed in none of the pairs at 3.81 Å, all at 3.87 Å and all at 4.03 Å) lies 142 meV per Mn higher. An order that turns over less often, as with two layers up and two down, or unevenly, as with one spin in four, lies closer to parallel spins, at +82 meV per Mn in the rougher runs, but isn't counted as the best other state. The list leaves out further states, from +204 up."]}}